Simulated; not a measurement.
{"formula": "Na2Pb3US6", "space_group": "C2/m", "property": "effective masses", "method": {"name": "r²SCAN+rVV10 without spin–orbit coupling or phonons, as the bare bands' conductivity masses, averaged over each edge's carriers at 300 K", "program": "The DFT code and BoltzTraP2 26.3.1"}, "notes": ["A carrier's mass is the harmonic mean over directions.", "The distance to the next band is the least at one k-point, among the states within 0.1 eV of the edge.", "The moments are held in their order, which a real crystal may have lost at 300 K. Another order, even of nearly the same energy, can halve or double a heavy mass.", "In reality an actinide's 5f bands are much changed by spin–orbit coupling and by correlation, which are left out, so the figures for any edge that is made of them are only a rough guide.", "The remaining notes are on the crystal's structure and ground state.", "A partly filled 5f shell has several states in r²SCAN, and a calculation can end in one that is up to 0.1 eV per atom above the lowest, with another gap and another ranking of the magnetic orders.", "The ground state's moments on uranium are the spins alone, without the orbital moments that spin–orbit coupling brings. The real moments on uranium, and their order, may be quite different, or they may vanish.", "r²SCAN puts the filled 5f levels of uranium too high and the empty ones too low, so the real gap may be much wider than r²SCAN's.", "With spin–orbit coupling a gap in r²SCAN+rVV10 is usually too narrow, so it needn't be nearer the real one than the gap without.", "r²SCAN+rVV10 can choose the wrong magnetic order, or give one to a crystal that really has none."], "caution": "Some of these results are doubtful; see the notes after them.", "structure": {"cell": {"a": 7.101, "b": 12.215, "c": 7.199, "beta": 108.72}, "sites": [["Na", "4g", 0, 0.1663, 0], ["Pb", "2c", 0, 0, 0.5], ["Pb", "4h", 0, 0.3334, 0.5], ["U", "2b", 0, 0.5, 0], ["S", "4i", 0.2683, 0, 0.2475], ["S", "8j", 0.2326, 0.3447, 0.2284]], "relaxed_in": "r²SCAN+rVV10", "starting_structure": "a calculated one from the Alexandria database"}, "values": {"electron_mass_mₑ": 10, "electron_masses_by_direction_mₑ": {"along b": 5.0, "at 3° from the normal to the bc plane": 15, "at 3° from c": 35}, "electron_density_of_states_mass_mₑ": 11, "effective_density_of_conduction_states_at_300_K_per_cm3": 8.8e+20, "distance_to_the_next_conduction_band_of_its_spin_eV": 0.02, "hole_mass_mₑ": 12, "hole_masses_by_direction_mₑ": {"at 5° from a": 8.6, "at 5° from the normal to the ab plane": 12, "along b": 18}, "hole_density_of_states_mass_mₑ": 6.1, "effective_density_of_valence_states_at_300_K_per_cm3": 3.8e+20, "distance_to_the_next_valence_band_of_its_spin_eV": 0.0}, "ground_state": {"method": "r²SCAN+rVV10", "program": "dft", "energy_above_hull_meV_per_atom": 12, "magnetic_order": "antiferromagnetic"}, "notes_on_the_results": {"notes": ["The gap of these bands, 1.00 eV, is well under HSE06's, 2.37, so their edges may be other states than the real ones, or have other shapes.", "The magnetic cell is twice as large as the crystal's primitive cell. That folds the bands, so the next band can be the same one, brought from another wavevector.", "The remaining notes are on the crystal's structure and ground state.", "The spins lie 7.1 Å or more apart and hardly couple, so they would be paramagnetic at all but the lowest temperatures."], "on_the_method": {"known_error": "We have no test on magnets or on bands as narrow as its electrons' and holes', whose masses depend strongly on the functional, and whose real carriers often hop as small polarons."}}, "run_times": {"this_property": ["r²SCAN+rVV10 single point with band energies, 6 runs (24 atoms, 80 k-points, spin-polarised): from 16 s (bands at 1 k-point) to 4.5 min (bands at 320 k-points) on 16 vCPUs, summing to 8.2 min.", "BoltzTraP2, band interpolation and Boltzmann transport (24 atoms, 10 bands, 221 irreducible k-points): 3 s on 4 vCPUs (AMD EPYC).", "Together these used 2.2 vCPU-hours."]}}